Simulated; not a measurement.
{"formula": "BaCa2Ag9", "space_group": "R-3m", "property": "electric field gradients and quadrupole couplings", "method": {"name": "r²SCAN", "program": "dft", "known_error": "In our tests on 74 crystals, 83 quadrupole couplings of various elements lay typically 10% from the measured ones, and within 25% four times in five, though small ones can be far off."}, "notes": ["The gradients are for atoms at rest. Vzz is the tensor's principal value of largest size. A coupling is the size of eQVzz/h, for the isotope's tabulated quadrupole moment Q (Stone, IAEA, INDC(NDS)-0833, 2021). A site's number counts its element's sites in the structure's order."], "caution": "Some of these results are doubtful; see the notes after them.", "structure": {"cell": {"a": 5.781, "c": 27.7}, "sites": [["Ba", "3a", 0, 0, 0], ["Ca", "6c", 0, 0, 0.1446], ["Ag", "3b", 0, 0, 0.5], ["Ag", "6c", 0, 0, 0.3328], ["Ag", "18h", 0.1657, 0.8343, 0.2483]], "relaxed_in": "r²SCAN", "starting_structure": "a calculated one from the Alexandria database"}, "values": {"sites": {"Ba": {"Vzz_1e21_V_per_m2": 8.1, "asymmetry": 0.0, "Vzz_axis": "along c", "isotope": "137Ba", "quadrupole_coupling_size_MHz": 46.2, "highest_NQR_line_MHz": 23.1}, "Ca": {"Vzz_1e21_V_per_m2": 0.22, "asymmetry": 0.0, "isotope": "43Ca", "quadrupole_coupling_size_MHz": 0.219, "highest_NQR_line_MHz": 0.047}, "Ag1": {"Vzz_1e21_V_per_m2": -6.42, "asymmetry": 0.0}, "Ag2": {"Vzz_1e21_V_per_m2": -9.16, "asymmetry": 0.0}, "Ag3": {"Vzz_1e21_V_per_m2": -7.31, "asymmetry": 0.76}}}, "ground_state": {"method": "r²SCAN", "program": "dft", "energy_above_hull_meV_per_atom": 16, "magnetic_order": "none"}, "notes_on_the_results": {"notes": ["At Ca, Ag1, Ag2 and Ag3, a coarser mesh of k-points may change the gradient by up to a quarter, or by 0.04 × 10²¹ V/m² where it is small."]}, "run_times": {"this_property": ["r²SCAN single point with electric field gradients (12 atoms, 864 k-points): 18 s on 16 vCPUs (AMD EPYC).", "r²SCAN single point with electric field gradients (12 atoms, 392 k-points): 20 s on 4 vCPUs (AMD EPYC).", "Together these used 6.1 vCPU-minutes."]}}